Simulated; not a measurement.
{"formula": "NaPTeO5", "space_group": "P-1", "property": "dielectric response", "method": {"name": "r²SCAN perturbation theory, at 0 K", "program": "dft", "known_error": "In our tests against measurements, in r²SCAN, electronic permittivities of main-group and closed-shell compounds were typically 4% too high (65 crystals), and static ones under 20 were 4% off (85, mostly measured at room temperature)."}, "notes": ["The indices and the reflectance, at normal incidence, hold well below the gap and above the vibrations, and the polarisability is by Clausius and Mossotti's relation. A single permittivity is a mean over directions, and the single index and the reflectance follow from the mean electronic permittivity. The principal indices are listed lowest first, and the birefringence is their spread.", "Tensors have x along a and y in the plane of a and b, and a Born tensor is that of the atom at its site's listed position, with a row for each direction of the field. An element's sites are numbered in the structure's order.", "The listed frequencies are harmonic, at Γ and transverse, with each degenerate set given once. Stability away from Γ wasn't calculated.", "The values leave out spin–orbit coupling.", "The remaining notes are on the crystal's structure and ground state.", "The gap in r²SCAN is typically 20 to 30% too narrow, by our tests."], "values": {"static_permittivity": 11.7, "electronic_permittivity": 3.26, "ionic_permittivity": 8.41, "refractive_index": 1.8, "principal_refractive_indices": [1.63, 1.879, 1.893], "birefringence": 0.264, "reflectance_below_the_gap": 0.082, "electronic_polarisability_Å3_per_formula_unit": 10.9, "static_permittivity_tensor": [[7.27, -3.22, 2.93], [-3.22, 16.4, 0.9], [2.93, 0.9, 11.3]], "electronic_permittivity_tensor": [[2.92, -0.22, 0.35], [-0.22, 3.5, 0.09], [0.35, 0.09, 3.35]], "born_charges_e": [{"site": "Na", "mean": 1.16, "tensor": [[1.28, 0.05, -0.08], [0.04, 1.09, 0.03], [-0.05, 0.04, 1.1]]}, {"site": "P", "mean": 3.93, "tensor": [[3.13, -0.44, 1.21], [-0.22, 4.65, -0.37], [0.35, 0.57, 4.02]]}, {"site": "Te", "mean": 4.55, "tensor": [[3.31, -0.97, 1.07], [-1.08, 5.49, 0.68], [1.08, 0.26, 4.84]]}, {"site": "O1", "mean": -1.53, "tensor": [[-1.74, -0.14, 0.14], [-0.09, -1.35, 0.08], [0.17, -0.09, -1.5]]}, {"site": "O2", "mean": -2.0, "tensor": [[-1.73, -0.27, -0.98], [-0.2, -1.26, -0.46], [-0.94, -0.66, -3.02]]}, {"site": "O3", "mean": -1.71, "tensor": [[-1.2, 0.01, -0.63], [-0.08, -0.99, 0], [-0.08, 0.31, -2.93]]}, {"site": "O4", "mean": -2.21, "tensor": [[-1.09, 0.38, -0.16], [-0.08, -4.38, -0.28], [-0.07, -0.78, -1.14]]}, {"site": "O5", "mean": -2.2, "tensor": [[-1.97, 1.37, -0.57], [1.71, -3.25, 0.33], [-0.46, 0.37, -1.37]]}], "infrared_active_frequencies_cm-1": [117, 130, 161, 182, 187, 200, 214, 240, 269, 311, 397, 428, 482, 527, 553, 584, 647, 891, 928, 984, 1166], "permittivity_that_each_adds": [0.17, 0.18, 0.4, 0.41, 1.41, 1.94, 0.09, 0.92, 1.11, 0.14, 0.09, 0.5, 0.09, 0.02, 0.02, 0.12, 0.16, 0.42, 0.06, 0.12, 0.06], "other_optical_frequencies_cm-1": [79, 105, 129, 135, 150, 173, 178, 186, 200, 238, 257, 286, 302, 374, 431, 524, 557, 575, 609, 693, 887, 919, 968, 1174], "highest_polar_longitudinal_frequency_cm-1": 1207}, "structure": {"cell": {"a": 5.637, "b": 6.529, "c": 6.834, "alpha": 103.14, "beta": 106.66, "gamma": 109.38}, "sites": [["Na", "2i", 0.1738, 0.3567, 0.1219], ["P", "2i", 0.1777, 0.3633, 0.6748], ["Te", "2i", 0.3804, 0.9443, 0.7448], ["O", "2i", 0.0396, 0.6419, 0.2397], ["O", "2i", 0.0508, 0.2121, 0.4253], ["O", "2i", 0.2612, 0.9326, 0.9795], ["O", "2i", 0.3739, 0.6099, 0.7012], ["O", "2i", 0.3769, 0.2755, 0.8015]], "relaxed_in": "r²SCAN", "starting_structure": "a calculated one from the Open Quantum Materials Database"}, "ground_state": {"method": "r²SCAN", "program": "dft", "energy_above_hull_meV_per_atom": 0, "magnetic_order": "none"}, "notes_on_the_results": {"notes": ["Of the 8.41 that the ions add to the mean permittivity, 1.94 comes from the vibration at 200 cm⁻¹ (kinetic energy 44% O, 33% Na, 12% Te and 11% P), 1.41 from that at 187 cm⁻¹ (54% O, 27% Te and 16% Na) and 1.11 from that at 269 cm⁻¹ (78% O and 15% Te). The lowest vibration that adds 0.1 or more is at 117 cm⁻¹ (48% O, 39% Na and 12% Te), and adds 0.17. The polar vibrations' mean frequency, weighted by what each adds and taken over inverse squares, is 216 cm⁻¹.", "The lowest optical vibration's kinetic energy is 39% O, 35% Te and 18% Na, and the highest one's 59% O and 41% P.", "The structure's symmetry forbids piezoelectricity."]}, "run_times": {"this_property": ["r²SCAN DFPT Γ-point phonons, permittivity and Born charges with their ground state (16 atoms, 48 k-points, further k-points of its own for the field's response): 38 s on 16 vCPUs (AMD EPYC)."]}}